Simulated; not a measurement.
{"pair": "As–Te", "atomic_numbers": [33, 52], "series": ["Short-range repulsion between As and another atom", "Short-range repulsion between Te and another atom"], "about": "The energy of two neutral atoms as they're pushed together, over that of the separate atoms in the same method. It sets how an ion scatters and slows in plasma etching, sputtering and implantation. Each value is that of the lowest electronic state found with the nuclei at rest. A real collision can be too fast to stay in that state, and can eject electrons, and in a solid the neighbours change the last few eV.", "method": "All-electron calculations in PySCF, spin-unrestricted, with scalar relativity (spin-free X2C), Gaussian nuclei, density fitting and no spin–orbit coupling. The basis is Dyall's uncontracted all-electron triple-zeta one, to which we added even-tempered diffuse functions, and d and f functions in its gaps. It has no counterpoise correction. Of the functionals, r²SCAN is the main one, and only ωB97M-V has a term for dispersion.", "search": "At each distance r²SCAN searched the spins and the numbers of filled σ, π, δ and φ orbitals, in the like double-zeta basis, with real orbitals and the symmetry C2v. It moved one electron at a time, tried the neighbouring distances' configurations and orbitals, and tried opposite spins on the two atoms. The other methods ranked up to twelve of its configurations within 2 eV of its lowest, in that basis. Its own lowest few and each of theirs were then run in the triple-zeta basis, where each method gives its lowest. They all start from r²SCAN's orbitals, so they can miss a state that it puts higher or lacks, as where Hartree–Fock would part the two spins further, or slide into another of the same symmetry. No solution's stability was tested, so one may be a saddle point, and too high. For each free atom, up to eight within 2 eV were run in every method. A d-block atom was also run from every high-spin filling of its s and d orbitals, and of their hybrids. Under about 100 eV, Hartree–Fock then made a like search of its own for the pair, and gives the lower of its two results. MP2 and CCSD(T) weren't run on that search's states.", "correlated_methods": "CCSD(T) is unrestricted MP2 in the triple-zeta basis, plus the difference between CCSD(T) and MP2 in the double-zeta one, without its highest empty orbitals. For the pair it's the lowest over the configurations that are lowest in r²SCAN, ωB97M-V or MP2. A run with an amplitude over 0.6 has broken down, and isn't counted, for the pair or for an atom. CCSD(T) also needs the same Hartree–Fock determinant in both bases. So under 100 eV it isn't given where a jump in the difference between their MP2 correlation energies suggests otherwise, as at about 0.2% of points. MP2 and CCSD(T) correlate the outer 31 of the 85 electrons, and are given only at distances where a gap still lies between those and the rest. In MP2 tests of four heavy pairs that freeze shallow shells, that raised the repulsion by up to 4% at 20 to 110 eV, and by up to 16% at a few eV.", "formulas": "ZBL, Kr–C and Molière aren't calculations of this pair. They're the general screened Coulomb formulas that simulators of sputtering and implantation use, with the last two on Firsov's screening length, as in SDTrimSP's manual (Mutzke et al., report IPP 2019-02).", "numerical_checks": "A sample of 89 pairs was searched again, about twice as widely. Atoms with open d shells are the hardest to search, and there is one such atom in 39 of those pairs, and two in 14. Of the sample's 1845 distances, the second search was over 0.05 eV lower at 5 (at worst by 0.08 eV, for Mg–La at 2.2 Å, or 4% of its energy of 2.11 eV), and the first at 4 (at worst by 0.12 eV, for Br–Zr at 2 Å, or 7.1% of its energy of -1.67 eV). At 24 test geometries of 12 pairs, a much finer grid, exact integrals on the same density, and dropping fewer nearly dependent functions each moved r²SCAN's repulsion by at most 0.004 eV, and at most 0.7%.", "lab_check": "This sort of pair hasn't been checked against measurements, which we have only for pairs of noble gases. Pairs of noble gases missed our check against 26 curves of 14 pairs, which were fitted to the scattering of fast beams between 1954 and 1974, and mostly come from one review (Leonas, Sov. Phys. Usp. 15, 266 (1973)). At the middles of those curves, from 0.4 to 78 eV, r²SCAN's closest approach is off by a mean 5.4% (the mark was 5%, the signed mean is +3.7% and the worst 13%), CCSD(T)'s by 5.4% and the ZBL formula's by 9.7%. In its changes between pairs, of a mean 0.61 Å, r²SCAN is off by 21% (the mark was a third), with the right sign in 219 of the 222 over 0.1 Å.", "doubts": ["Some of these results are doubtful; see the notes after them."], "free_atoms_in_r²SCAN": {"As": {"spin": 3, "highest_filled_level_eV": -6.31}, "Te": {"spin": 2, "highest_filled_level_eV": -5.5}}, "energies_eV": [{"distance_Å": 0.3, "r²SCAN": 10209.4, "LDA": 10182.6, "PBE0": 10202.8, "ωB97M-V": 10208.7, "Hartree–Fock": 10222.3, "ZBL": 10539.0, "Kr–C": 10039.0, "Molière": 10644.5}, {"distance_Å": 0.35, "r²SCAN": 6916.6, "LDA": 6894.0, "PBE0": 6912.0, "ωB97M-V": 6917.0, "Hartree–Fock": 6930.9, "ZBL": 7063.1, "Kr–C": 6721.2, "Molière": 7453.7}, {"distance_Å": 0.4, "r²SCAN": 4876.0, "LDA": 4857.3, "PBE0": 4873.0, "ωB97M-V": 4877.1, "Hartree–Fock": 4891.8, "ZBL": 4899.1, "Kr–C": 4646.1, "Molière": 5382.7}, {"distance_Å": 0.45, "r²SCAN": 3430.6, "LDA": 3416.5, "PBE0": 3428.0, "ωB97M-V": 3431.5, "Hartree–Fock": 3440.0, "ZBL": 3493.0, "Kr–C": 3295.6, "Molière": 3973.5}, {"distance_Å": 0.5, "r²SCAN": 2475.2, "LDA": 2463.5, "PBE0": 2473.6, "ωB97M-V": 2476.4, "Hartree–Fock": 2484.4, "ZBL": 2546.8, "Kr–C": 2388.3, "Molière": 2980.9}, {"distance_Å": 0.6, "r²SCAN": 1396.1, "LDA": 1386.8, "PBE0": 1395.0, "ωB97M-V": 1397.4, "Hartree–Fock": 1405.3, "ZBL": 1426.6, "Kr–C": 1320.5, "Molière": 1736.0}, {"distance_Å": 0.7, "r²SCAN": 838.3, "LDA": 831.0, "PBE0": 837.7, "ωB97M-V": 839.5, "Hartree–Fock": 846.8, "ZBL": 842.2, "Kr–C": 769.7, "Molière": 1043.3}, {"distance_Å": 0.8, "r²SCAN": 511.0, "LDA": 505.0, "PBE0": 510.6, "ωB97M-V": 512.1, "Hartree–Fock": 518.3, "MP2": 512.3, "CCSD(T)": 513.3, "ZBL": 516.9, "Kr–C": 466.4, "Molière": 640.9}, {"distance_Å": 0.9, "r²SCAN": 312.7, "LDA": 307.9, "PBE0": 312.5, "ωB97M-V": 313.5, "Hartree–Fock": 318.2, "MP2": 312.8, "CCSD(T)": 313.7, "ZBL": 327.1, "Kr–C": 290.8, "Molière": 400.1}, {"distance_Å": 1.0, "r²SCAN": 195.8, "LDA": 192.0, "PBE0": 195.7, "ωB97M-V": 196.4, "Hartree–Fock": 200.3, "MP2": 195.4, "CCSD(T)": 196.3, "ZBL": 212.3, "Kr–C": 185.3, "Molière": 252.9}, {"distance_Å": 1.1, "r²SCAN": 126.1, "LDA": 122.9, "PBE0": 126.1, "ωB97M-V": 126.6, "Hartree–Fock": 130.0, "MP2": 125.6, "CCSD(T)": 126.3, "ZBL": 140.9, "Kr–C": 120.0, "Molière": 161.5}, {"distance_Å": 1.2, "r²SCAN": 82.83, "LDA": 80.03, "PBE0": 82.81, "ωB97M-V": 83.2, "Hartree–Fock": 86.45, "MP2": 82.31, "CCSD(T)": 83.02, "ZBL": 95.31, "Kr–C": 78.63, "Molière": 104.0}, {"distance_Å": 1.3, "r²SCAN": 54.73, "LDA": 52.22, "PBE0": 54.71, "ωB97M-V": 55.0, "Hartree–Fock": 58.16, "MP2": 54.26, "CCSD(T)": 54.93, "ZBL": 65.64, "Kr–C": 52.04, "Molière": 67.42}, {"distance_Å": 1.4, "r²SCAN": 35.81, "LDA": 33.53, "PBE0": 35.78, "ωB97M-V": 36.0, "Hartree–Fock": 39.06, "MP2": 35.4, "CCSD(T)": 36.02, "ZBL": 45.94, "Kr–C": 34.72, "Molière": 43.97}, {"distance_Å": 1.5, "r²SCAN": 22.8, "LDA": 20.73, "PBE0": 22.77, "ωB97M-V": 22.93, "Hartree–Fock": 25.88, "MP2": 22.47, "CCSD(T)": 23.02, "ZBL": 32.63, "Kr–C": 23.3, "Molière": 28.83}, {"distance_Å": 1.6, "r²SCAN": 13.8, "LDA": 11.92, "PBE0": 13.77, "ωB97M-V": 13.9, "Hartree–Fock": 16.72, "MP2": 13.56, "CCSD(T)": 14.04, "ZBL": 23.49, "Kr–C": 15.72, "Molière": 18.98}, {"distance_Å": 1.8, "r²SCAN": 3.428, "LDA": 1.859, "PBE0": 3.426, "ωB97M-V": 3.544, "Hartree–Fock": 6.131, "MP2": 3.369, "CCSD(T)": 3.702, "ZBL": 12.62, "Kr–C": 7.251, "Molière": 8.326}, {"distance_Å": 2.0, "r²SCAN": -1.1, "LDA": -2.482, "PBE0": -1.072, "ωB97M-V": -0.923, "Hartree–Fock": 1.522, "MP2": -1.002, "CCSD(T)": -0.802, "ZBL": 7.047, "Kr–C": 3.389, "Molière": 3.697}, {"distance_Å": 2.2, "r²SCAN": -2.717, "LDA": -4.003, "PBE0": -2.657, "ωB97M-V": -2.446, "Hartree–Fock": -0.204, "MP2": -2.511, "CCSD(T)": -2.419, "ZBL": 4.059, "Kr–C": 1.6, "Molière": 1.658}], "closest_approach": {"about": "The turning point of a head-on collision with that energy in the centre-of-mass frame, by interpolating each method's energies.", "values": [{"energy_eV": 1, "distance_Å": {"r²SCAN": 1.884, "LDA": 1.828, "PBE0": 1.884, "ωB97M-V": 1.889, "Hartree–Fock": 2.037, "MP2": 1.884, "CCSD(T)": 1.896, "ZBL": 2.746, "Kr–C": 2.327, "Molière": 2.327}, "formulas'_errors_in_%_of_r²SCAN's_distance": {"ZBL": 45.7, "Kr–C": 23.5, "Molière": 23.5}, "of_the_methods_but_Hartree–Fock": {"spread_in_%_of_r²SCAN's_distance": 3.6, "against_ZBL": "all stop the atoms closer together"}}, {"energy_eV": 3, "distance_Å": {"r²SCAN": 1.813, "LDA": 1.766, "PBE0": 1.813, "ωB97M-V": 1.817, "Hartree–Fock": 1.917, "MP2": 1.812, "CCSD(T)": 1.822, "ZBL": 2.314, "Kr–C": 2.032, "Molière": 2.052}, "formulas'_errors_in_%_of_r²SCAN's_distance": {"ZBL": 27.6, "Kr–C": 12.1, "Molière": 13.2}, "of_the_methods_but_Hartree–Fock": {"spread_in_%_of_r²SCAN's_distance": 3.1, "against_ZBL": "all stop the atoms closer together"}}, {"energy_eV": 10, "distance_Å": {"r²SCAN": 1.656, "LDA": 1.628, "PBE0": 1.656, "ωB97M-V": 1.658, "Hartree–Fock": 1.708, "MP2": 1.653, "CCSD(T)": 1.66, "ZBL": 1.878, "Kr–C": 1.716, "Molière": 1.755}, "formulas'_errors_in_%_of_r²SCAN's_distance": {"ZBL": 13.4, "Kr–C": 3.6, "Molière": 6.0}, "of_the_methods_but_Hartree–Fock": {"spread_in_%_of_r²SCAN's_distance": 2.0, "against_ZBL": "all stop the atoms closer together"}}, {"energy_eV": 30, "distance_Å": {"r²SCAN": 1.44, "LDA": 1.424, "PBE0": 1.44, "ωB97M-V": 1.441, "Hartree–Fock": 1.465, "MP2": 1.437, "CCSD(T)": 1.442, "ZBL": 1.525, "Kr–C": 1.436, "Molière": 1.491}, "formulas'_errors_in_%_of_r²SCAN's_distance": {"ZBL": 5.9, "Kr–C": -0.3, "Molière": 3.5}, "of_the_methods_but_Hartree–Fock": {"spread_in_%_of_r²SCAN's_distance": 1.2, "against_ZBL": "all stop the atoms closer together"}}, {"energy_eV": 100, "distance_Å": {"r²SCAN": 1.155, "LDA": 1.148, "PBE0": 1.155, "ωB97M-V": 1.156, "Hartree–Fock": 1.164, "MP2": 1.154, "CCSD(T)": 1.155, "ZBL": 1.187, "Kr–C": 1.143, "Molière": 1.209}, "formulas'_errors_in_%_of_r²SCAN's_distance": {"ZBL": 2.8, "Kr–C": -1.0, "Molière": 4.7}, "of_the_methods_but_Hartree–Fock": {"spread_in_%_of_r²SCAN's_distance": 0.7, "against_ZBL": "all stop the atoms closer together"}}, {"energy_eV": 300, "distance_Å": {"r²SCAN": 0.909, "LDA": 0.905, "PBE0": 0.909, "ωB97M-V": 0.909, "Hartree–Fock": 0.912, "MP2": 0.909, "CCSD(T)": 0.909, "ZBL": 0.92, "Kr–C": 0.893, "Molière": 0.962}, "formulas'_errors_in_%_of_r²SCAN's_distance": {"ZBL": 1.2, "Kr–C": -1.7, "Molière": 5.9}, "of_the_methods_but_Hartree–Fock": {"spread_in_%_of_r²SCAN's_distance": 0.4, "against_ZBL": "all stop the atoms closer together"}}, {"energy_eV": 1000, "distance_Å": {"r²SCAN": 0.665, "LDA": 0.663, "PBE0": 0.665, "ωB97M-V": 0.665, "Hartree–Fock": 0.667, "ZBL": 0.666, "Kr–C": 0.65, "Molière": 0.709}, "formulas'_errors_in_%_of_r²SCAN's_distance": {"ZBL": 0.3, "Kr–C": -2.1, "Molière": 6.6}, "of_the_methods_but_Hartree–Fock": {"spread_in_%_of_r²SCAN's_distance": 0.3, "against_ZBL": "all stop the atoms closer together"}}, {"energy_eV": 3000, "distance_Å": {"r²SCAN": 0.4701, "LDA": 0.4694, "PBE0": 0.47, "ωB97M-V": 0.4701, "Hartree–Fock": 0.4705, "ZBL": 0.4737, "Kr–C": 0.4643, "Molière": 0.4989}, "formulas'_errors_in_%_of_r²SCAN's_distance": {"ZBL": 0.8, "Kr–C": -1.2, "Molière": 6.1}, "of_the_methods_but_Hartree–Fock": {"spread_in_%_of_r²SCAN's_distance": 0.2, "against_ZBL": "all stop the atoms closer together"}}]}, "momentum_transfer_cross_section": {"about": "The classical scattering integral of 1 − cos θ over the impact area, at that energy in the centre-of-mass frame, by our own quadrature. A calculated curve counts only where it's positive, so the pair's attraction is left out. The nuclear stopping is the energy that the moving atom loses to one at rest, integrated over the impact area, and so is that area times half its loss in a head-on collision. It's for the elements' mean masses, and leaves out electronic stopping.", "values": [{"energy_eV": 100, "area_Å²": {"r²SCAN": 4.88, "LDA": 4.81, "PBE0": 4.88, "ωB97M-V": 4.89, "Hartree–Fock": 4.97, "MP2": 4.87, "CCSD(T)": 4.89, "ZBL": 5.14, "Kr–C": 4.72, "Molière": 5.21}, "formulas'_errors_in_%_of_r²SCAN's_area": {"ZBL": 5.4, "Kr–C": -3.3, "Molière": 6.7}, "nuclear_stopping": {"As on Te": {"energy_in_the_laboratory_eV": 159, "eV_Å²": {"r²SCAN": 361.0, "ZBL": 381.0}}, "Te on As": {"energy_in_the_laboratory_eV": 270, "eV_Å²": {"r²SCAN": 615.0, "ZBL": 648.0}}}}, {"energy_eV": 300, "area_Å²": {"r²SCAN": 3.07, "LDA": 3.04, "PBE0": 3.07, "ωB97M-V": 3.07, "Hartree–Fock": 3.09, "MP2": 3.07, "CCSD(T)": 3.07, "ZBL": 3.16, "Kr–C": 2.97, "Molière": 3.4}, "formulas'_errors_in_%_of_r²SCAN's_area": {"ZBL": 2.9, "Kr–C": -3.2, "Molière": 10.8}, "nuclear_stopping": {"As on Te": {"energy_in_the_laboratory_eV": 476, "eV_Å²": {"r²SCAN": 681.0, "ZBL": 701.0}}, "Te on As": {"energy_in_the_laboratory_eV": 811, "eV_Å²": {"r²SCAN": 1160.0, "ZBL": 1190.0}}}}, {"energy_eV": 1000, "area_Å²": {"r²SCAN": 1.72, "LDA": 1.71, "PBE0": 1.71, "ωB97M-V": 1.72, "Hartree–Fock": 1.72, "ZBL": 1.72, "Kr–C": 1.64, "Molière": 1.93}, "formulas'_errors_in_%_of_r²SCAN's_area": {"ZBL": 0.2, "Kr–C": -4.7, "Molière": 12.7}, "nuclear_stopping": {"As on Te": {"energy_in_the_laboratory_eV": 1587, "eV_Å²": {"r²SCAN": 1270.0, "ZBL": 1270.0}}, "Te on As": {"energy_in_the_laboratory_eV": 2703, "eV_Å²": {"r²SCAN": 2160.0, "ZBL": 2170.0}}}}, {"energy_eV": 3000, "area_Å²": {"r²SCAN": 0.894, "LDA": 0.891, "PBE0": 0.894, "ωB97M-V": 0.895, "Hartree–Fock": 0.897, "ZBL": 0.905, "Kr–C": 0.867, "Molière": 1.02}, "formulas'_errors_in_%_of_r²SCAN's_area": {"ZBL": 1.2, "Kr–C": -3.1, "Molière": 14.2}, "nuclear_stopping": {"As on Te": {"energy_in_the_laboratory_eV": 4761, "eV_Å²": {"r²SCAN": 1990.0, "ZBL": 2010.0}}, "Te on As": {"energy_in_the_laboratory_eV": 8109, "eV_Å²": {"r²SCAN": 3380.0, "ZBL": 3420.0}}}}]}, "electronic_states": {"about": "In r²SCAN. The screening is the energy as a share of the bare nuclei's repulsion. The spin is the excess of electrons with one spin over those with the other, or 2S. Where S² is well over S(S + 1), the determinant mixes several spin states, and its spin needn't be the true ground state's. Other methods' spins are given where their lowest configuration's differs. A dipole is positive if the second atom's end is. The next configuration's energy is over the lowest's, and is given only where one that was run lies within 1 eV. It has to differ in its numbers of σ, π, δ or φ electrons, or of doubly filled orbitals.", "values": [{"distance_Å": 0.3, "screening": 0.124, "electrons": "32 σ, 37 π, 12 δ, 4 φ", "spin": 1, "S²": 0.79, "highest_filled_level_eV": -2.8, "dipole_D": -3.01, "next_configuration_eV": 0.82, "starts_tried": 15}, {"distance_Å": 0.35, "screening": 0.098, "electrons": "32 σ, 36 π, 13 δ, 4 φ", "spin": 1, "S²": 0.75, "highest_filled_level_eV": -1.43, "dipole_D": -0.91, "next_configuration_eV": 0.3, "starts_tried": 12}, {"distance_Å": 0.4, "screening": 0.0789, "electrons": "32 σ, 36 π, 13 δ, 4 φ", "spin": 1, "S²": 0.75, "highest_filled_level_eV": -0.83, "dipole_D": -0.52, "spin_in_other_methods": {"Hartree–Fock": 3}, "next_configuration_eV": 0.97, "starts_tried": 23}, {"distance_Å": 0.45, "screening": 0.0625, "electrons": "33 σ, 36 π, 14 δ, 2 φ", "spin": 5, "S²": 8.75, "highest_filled_level_eV": -2.61, "dipole_D": -0.81, "next_configuration_eV": 0.4, "starts_tried": 31}, {"distance_Å": 0.5, "screening": 0.0501, "electrons": "34 σ, 36 π, 14 δ, 1 φ", "spin": 3, "S²": 3.75, "highest_filled_level_eV": -3.67, "dipole_D": -3.12, "next_configuration_eV": 0.93, "starts_tried": 27}, {"distance_Å": 0.6, "screening": 0.0339, "electrons": "35 σ, 36 π, 14 δ", "spin": 3, "S²": 3.76, "highest_filled_level_eV": -2.92, "dipole_D": -0.79, "next_configuration_eV": 0.03, "starts_tried": 26}, {"distance_Å": 0.7, "screening": 0.0237, "electrons": "35 σ, 38 π, 12 δ", "spin": 3, "S²": 3.76, "highest_filled_level_eV": -2.63, "dipole_D": -0.58, "spin_in_other_methods": {"LDA": 1, "PBE0": 1, "ωB97M-V": 1, "Hartree–Fock": 1}, "next_configuration_eV": 0.07, "starts_tried": 22}, {"distance_Å": 0.8, "screening": 0.0165, "electrons": "36 σ, 37 π, 12 δ", "spin": 1, "S²": 0.78, "highest_filled_level_eV": -2.44, "dipole_D": -0.89, "next_configuration_eV": 0.31, "starts_tried": 18}, {"distance_Å": 0.9, "screening": 0.0114, "electrons": "36 σ, 37 π, 12 δ", "spin": 1, "S²": 0.77, "highest_filled_level_eV": -2.43, "dipole_D": -0.2, "next_configuration_eV": 0.85, "starts_tried": 14}, {"distance_Å": 1.0, "screening": 0.00792, "electrons": "36 σ, 37 π, 12 δ", "spin": 1, "S²": 0.76, "highest_filled_level_eV": -2.51, "dipole_D": 0.29, "starts_tried": 13}, {"distance_Å": 1.1, "screening": 0.00561, "electrons": "36 σ, 37 π, 12 δ", "spin": 1, "S²": 0.76, "highest_filled_level_eV": -2.62, "dipole_D": 0.53, "starts_tried": 12}, {"distance_Å": 1.2, "screening": 0.00402, "electrons": "36 σ, 37 π, 12 δ", "spin": 1, "S²": 0.76, "highest_filled_level_eV": -2.75, "dipole_D": 0.65, "starts_tried": 22}, {"distance_Å": 1.3, "screening": 0.00288, "electrons": "36 σ, 37 π, 12 δ", "spin": 1, "S²": 0.76, "highest_filled_level_eV": -2.88, "dipole_D": 0.72, "starts_tried": 20}, {"distance_Å": 1.4, "screening": 0.00203, "electrons": "36 σ, 37 π, 12 δ", "spin": 1, "S²": 0.76, "highest_filled_level_eV": -3.02, "dipole_D": 0.78, "starts_tried": 18}, {"distance_Å": 1.5, "screening": 0.00138, "electrons": "36 σ, 37 π, 12 δ", "spin": 1, "S²": 0.76, "highest_filled_level_eV": -3.17, "dipole_D": 0.82, "starts_tried": 16}, {"distance_Å": 1.6, "screening": 0.000893, "electrons": "36 σ, 37 π, 12 δ", "spin": 1, "S²": 0.76, "highest_filled_level_eV": -3.33, "dipole_D": 0.84, "starts_tried": 16}, {"distance_Å": 1.8, "screening": 0.00025, "electrons": "36 σ, 37 π, 12 δ", "spin": 1, "S²": 0.76, "highest_filled_level_eV": -3.71, "dipole_D": 0.76, "starts_tried": 15}, {"distance_Å": 2.0, "screening": -8.9e-05, "electrons": "36 σ, 37 π, 12 δ", "spin": 1, "S²": 0.76, "highest_filled_level_eV": -4.12, "dipole_D": 0.53, "starts_tried": 19}, {"distance_Å": 2.2, "screening": -0.000242, "electrons": "36 σ, 37 π, 12 δ", "spin": 1, "S²": 0.76, "highest_filled_level_eV": -4.51, "dipole_D": 0.2, "starts_tried": 25}]}, "convergence_with_the_basis": [{"distance_Å": 0.45, "r²SCAN_eV": {"double_zeta": 3469.4, "triple_zeta": 3430.6, "quadruple_zeta": 3422.5}, "triple_over_quadruple_in_%": 0.2}, {"distance_Å": 0.9, "r²SCAN_eV": {"double_zeta": 315.4, "triple_zeta": 312.7, "quadruple_zeta": 311.9}, "triple_over_quadruple_in_%": 0.2}, {"distance_Å": 1.4, "r²SCAN_eV": {"double_zeta": 36.0, "triple_zeta": 35.81, "quadruple_zeta": 35.67}, "triple_over_quadruple_in_%": 0.4}, {"distance_Å": 1.8, "r²SCAN_eV": {"double_zeta": 3.472, "triple_zeta": 3.428, "quadruple_zeta": 3.396}, "triple_over_quadruple_in_%": 0.9}], "against_VASP": {"about": "How close VASP's PAW files can come. These are other runs than those above: r²SCAN without spin and with Fermi smearing of 0.3 eV, for the pair and its atoms, so that both codes treat spin and occupations alike. The values are free energies. VASP had its PBE-made files, a cubic box of 11 Å and the stated cutoff. Its error is against PySCF with all electrons, and includes those of its frozen cores, its overlapping spheres, its cutoff and its box, and that of PySCF's basis. The box's reached 3.5% in tests with Cs, at 3 eV. VASP's error is given as a percentage only where the all-electron repulsion is over 3 eV. A null is a run that didn't converge or finish, as VASP's may not where its spheres overlap far.", "values": [{"distance_Å": 1.0, "all_electrons_eV": 194.4, "VASP_eV": {"As and Te at 400 eV": 144.1, "As_d and Te at 400 eV": 113.8, "As_sv_GW and Te_sv_GW at 900 eV": 186.4}, "error_in_%": {"As and Te at 400 eV": -25.9, "As_d and Te at 400 eV": -41.5, "As_sv_GW and Te_sv_GW at 900 eV": -4.2}}, {"distance_Å": 1.1, "all_electrons_eV": 124.7, "VASP_eV": {"As and Te at 400 eV": 107.8, "As_d and Te at 400 eV": 84.85, "As_sv_GW and Te_sv_GW at 900 eV": 120.3}, "error_in_%": {"As and Te at 400 eV": -13.6, "As_d and Te at 400 eV": -32.0, "As_sv_GW and Te_sv_GW at 900 eV": -3.5}}, {"distance_Å": 1.2, "all_electrons_eV": 81.45, "VASP_eV": {"As and Te at 400 eV": 78.32, "As_d and Te at 400 eV": 63.83, "As_sv_GW and Te_sv_GW at 900 eV": 80.51}, "error_in_%": {"As and Te at 400 eV": -3.8, "As_d and Te at 400 eV": -21.6, "As_sv_GW and Te_sv_GW at 900 eV": -1.2}}, {"distance_Å": 1.3, "all_electrons_eV": 53.34, "VASP_eV": {"As and Te at 400 eV": 54.59, "As_d and Te at 400 eV": 46.89, "As_sv_GW and Te_sv_GW at 900 eV": 53.61}, "error_in_%": {"As and Te at 400 eV": 2.3, "As_d and Te at 400 eV": -12.1, "As_sv_GW and Te_sv_GW at 900 eV": 0.5}}, {"distance_Å": 1.4, "all_electrons_eV": 34.41, "VASP_eV": {"As and Te at 400 eV": 36.12, "As_d and Te at 400 eV": 32.86, "As_sv_GW and Te_sv_GW at 900 eV": 34.66}, "error_in_%": {"As and Te at 400 eV": 5.0, "As_d and Te at 400 eV": -4.5, "As_sv_GW and Te_sv_GW at 900 eV": 0.7}}, {"distance_Å": 1.5, "all_electrons_eV": 21.39, "VASP_eV": {"As and Te at 400 eV": 22.5, "As_d and Te at 400 eV": 21.56, "As_sv_GW and Te_sv_GW at 900 eV": 21.45}, "error_in_%": {"As and Te at 400 eV": 5.2, "As_d and Te at 400 eV": 0.8, "As_sv_GW and Te_sv_GW at 900 eV": 0.3}}, {"distance_Å": 1.6, "all_electrons_eV": 12.39, "VASP_eV": {"As and Te at 400 eV": 12.94, "As_d and Te at 400 eV": 12.88, "As_sv_GW and Te_sv_GW at 900 eV": 12.37}, "error_in_%": {"As and Te at 400 eV": 4.5, "As_d and Te at 400 eV": 4.0, "As_sv_GW and Te_sv_GW at 900 eV": -0.1}}, {"distance_Å": 1.8, "all_electrons_eV": 2.005, "VASP_eV": {"As and Te at 400 eV": 2.098, "As_d and Te at 400 eV": 2.164, "As_sv_GW and Te_sv_GW at 900 eV": 1.984}}, {"distance_Å": 2.0, "all_electrons_eV": -2.53, "VASP_eV": {"As and Te at 400 eV": -2.531, "As_d and Te at 400 eV": -2.538, "As_sv_GW and Te_sv_GW at 900 eV": -2.538}}, {"distance_Å": 2.2, "all_electrons_eV": -4.15, "VASP_eV": {"As and Te at 400 eV": -4.169, "As_d and Te at 400 eV": -4.168, "As_sv_GW and Te_sv_GW at 900 eV": -4.153}}]}, "notes_on_the_results": {"doubts": ["At 0.4 Å the outermost electron's level is bound by under 1 eV, if at all, so the basis may hold it too tightly."]}, "run_times": ["a free atom's levels in PySCF, in r²SCAN and then Hartree–Fock, to choose its frozen core, 2 runs (1 atoms): 3 to 5 s each on 16 vCPUs (AMD EPYC, Intel Xeon).", "all-electron runs of a free atom in PySCF: a search of its configurations in r²SCAN, and then LDA, PBE0, ωB97M-V, Hartree–Fock, MP2 and CCSD(T), 2 runs (1 atoms): 27 to 67 s each on 16 vCPUs (AMD EPYC, Intel Xeon).", "all-electron runs of the pair at each distance in PySCF: a search of its configurations in r²SCAN, and then LDA, PBE0, ωB97M-V, Hartree–Fock, MP2 and CCSD(T) (2 atoms): 3,523 s on 32 vCPUs (AMD EPYC).", "a search of the pair's configurations, in all-electron Hartree–Fock in PySCF (2 atoms): 693 s on 16 vCPUs (AMD EPYC).", "all-electron r²SCAN single points without spin in PySCF, of the pair and its atoms (2 atoms): 155 s on 16 vCPUs (AMD EPYC)."]}